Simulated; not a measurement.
{"molecule": "WF3(OH)", "what": "How trifluoro(hydroxo)tungsten ionises, takes up an electron and breaks into ions, in the gas", "formula": "HF3OW", "ligands": {"OH": "hydroxo"}, "about": "Each species is calculated as one molecule in vacuum, in its lowest form found. Molecules are chosen to fill series, and some have never been made.", "series": ["The ions of MF3(OH), in the gas", "The ions of WF3X, in the gas", "The ions of WFₙ(OH), in the gas", "The ions of WF₄₋ₙ(OH)ₙ, in the gas", "Ions by the loss of F from MF3(OH), in the gas", "Ions by the loss of F from WF3X, in the gas", "Ions by the loss of F from WFₙ(OH), in the gas", "Ions by the loss of OH from MF3(OH), in the gas", "Ions by the loss of X from WF3X, in the gas", "Ions by the loss of OH from WFₙ(OH), in the gas"], "method": {"program": "PySCF 2.15.1, with density fitting. Our own code converges most of its orbitals, by direct minimisation, moves the atoms, and does some of its sums in a faster order.", "structures": "Relaxed in ωB97X-D3(BJ) and def2-TZVP (def2-SVP on C and H past 12 atoms), with core potentials beyond Kr, and with diffuse s and p functions for an anion. Differences of its forces gave the harmonic vibrations. Hirshfeld's charges and spins rest on spherical, spin-restricted Hartree–Fock atoms in their ground configurations, with fractional fillings.", "search": "A neutral's shapes, conformers and spins were searched with the learned potential OrbMol-v2, and then with DFT. Each ion was relaxed in its likely spins, first in def2-SVP, from the neutral's structure, from forms that the potential proposed and, with up to 8 atoms, from stretched and bent ones. It's the lowest form that any start reached, even if its bonds changed. Other isomers weren't searched for, and may lie lower.", "energies": "Differences of single points on those structures, with all electrons and scalar relativity (X2C), in x2c-TZVPPall with diffuse s, p and d functions (on H, x2c-TZVPall with a diffuse s). Each electronic state is the lowest found in ωB97X-D3(BJ), and the other methods start from it. Open shells are unrestricted, and so is a singlet where that was found to lower it. The main method is ωB97M-V, whose VV10 term is added after convergence, and B2GP-PLYP is a double hybrid. Each species has the spin that is lowest in ωB97M-V, unless all three other functionals put another lower. PBE0, and r²SCAN more so, tend to spread a hole or an extra electron too widely, which makes such ions too stable. An anion counts only if it holds its electron, in ωB97M-V and at its own structure, since the energy of one that doesn't depends on the basis.", "CCSD(T)": "On BHandHLYP's determinant of the same state, in x2c-QZVPPall with diffuse s to f functions (on H, x2c-TZVPPall with diffuse s and p). The empty orbitals are cut to the natural ones with fillings over about 10⁻⁴, and MP2 adds the rest. The valence is correlated, with the outer core of groups 1 to 12 and the filled d shell of groups 13 and 14. It isn't extrapolated to a complete basis.", "shared_terms": "Every method's value includes the same spin–orbit shift, from two-component X2C with Boettger's screening, in a split-valence basis, with 30% exact and 70% non-collinear Slater exchange, whose spin part is scaled where a transition metal's spin would otherwise change. In tests that scaling itself lowered a state by up to 0.14 eV (2% of an ionisation energy), and which states had it isn't recorded. The shift can also miss much of a degenerate level's lowering, which matters most in small radicals of heavy metals. Adiabatic values and thresholds are for 0 K, with the same unscaled zero-point energies. Vertical ones have none. An affinity is positive where the anion lies below the neutral.", "neutrals_whose_search_was_refined_in_PBE0-D3(BJ)_in_dft": ["WF3", "OH"]}, "checks_against_measurements": ["On 24 measured vertical ionisation energies of transition metals' compounds (d⁰ and d¹⁰ halides and oxides, metallocenes and two carbonyls), ωB97M-V is off by a mean of 0.22 eV (2.3%), which passes the limit of 5% that was set beforehand, as do its trends. It had no case like this one, so this counts as unchecked.", "On 23 measured adiabatic ionisation energies of transition metals' compounds (small oxides, carbonyls, Cp compounds and three monofluorides), ωB97M-V is off by a mean of 0.22 eV (2.9%), which passes the limit of 5% that was set beforehand, as do its trends. It had no case like this one, so this counts as unchecked.", "On 36 measured adiabatic electron affinities of transition metals' compounds (mostly oxides and carbonyls, with only two halides), ωB97M-V is off by a mean of 0.20 eV (9.8%), which passes the limit of 12% that was set beforehand, as do its trends. It had no case like this one, so this counts as unchecked.", "On 14 measured vertical detachment energies (two thirds of them of metal halides' closed-shell anions), ωB97M-V is off by a mean of 0.13 eV (2.7%), but that is too few to judge. It gave no value for 1 more. Its mean signed error is -2.0%, and its largest is 0.22 eV. Its differences between related molecules are 17% off, and 5 of the 5 that are clearly not zero have the right sign. The other methods' mean errors are PBE0-D3(BJ) 11.1% on 14, r²SCAN-D4 15.0% on 14, B2GP-PLYP-D3(BJ) 5.4% on 14, CCSD(T) 1.2% on 14.", "On 16 measured thresholds of dissociative ionisation (of halomethanes, three hydrides and three carbonyls), ωB97M-V is off by a mean of 0.25 eV (2.1%), which passes the limit of 3% that was set beforehand, as do its trends. It had no case like this one, so this counts as unchecked.", "Vertical affinities and the other thresholds have no check of their own."], "check_of_the_search": "120 of these molecules, of up to 25 atoms, were drawn at random and calculated again from other starts, with twice the search. Of 63 main-group ones, 59 kept their ionisation energies and adiabatic affinity within 0.05 eV (about 0.5% of an ionisation energy), and in 1 a value changed by over 0.2 eV or only one search found the ion. Of 57 with a transition metal, 54 kept their ionisation energies and adiabatic affinity within 0.05 eV (about 0.5% of an ionisation energy), and in none a value changed by over 0.2 eV or only one search found the ion.", "check_in_a_second_code": "Psi4 1.11 repeated ωB97M-V's single points for 56 small molecules drawn at random, from its own first guess and with no search for the electronic state. Of 99 adiabatic ionisation energies and affinities, 88 agree within 0.02 eV (about 0.2% of an ionisation energy, or 1% of an affinity), and 9 differ by over 0.1 eV. In 8 of those Psi4's total energies are the higher, as they would be if it stopped in a higher state. The median difference is 0.3 meV. ", "doubts": ["Some of these results are doubtful; see the notes after them."], "ionisation": {"vertical_ionisation_energy": {"eV": {"ωB97M-V": 9.25, "PBE0-D3(BJ)": 9.01, "r²SCAN-D4": 8.78, "B2GP-PLYP-D3(BJ)": 9.06, "CCSD(T)": 9.16}, "agreement": "They agree on its sign, and span 0.47 eV (5% of ωB97M-V's).", "of_which_eV": {"spin–orbit": 0.1}}, "adiabatic_ionisation_energy": {"eV": {"ωB97M-V": 8.36, "PBE0-D3(BJ)": 8.11, "r²SCAN-D4": 8.01, "B2GP-PLYP-D3(BJ)": 8.26, "CCSD(T)": 8.4}, "agreement": "They agree on its sign, and span 0.39 eV (5% of ωB97M-V's).", "of_which_eV": {"zero-point": 0.02, "spin–orbit": 0.04}}, "the_ion's_relaxation_from_the_neutral's_structure_in_ωB97M-V_eV": -0.86, "the_orbital_that_is_emptied_in_ωB97M-V": {"percent_on": {"W 5d": 67, "W 6s": 26, "F 2p": 4}, "rms_radius_Å": 1.4, "without_that_electron_it_is_a": "doublet"}}, "attachment": {"vertical_electron_affinity": {"eV": {"ωB97M-V": 0.81, "PBE0-D3(BJ)": 0.84, "r²SCAN-D4": 0.71, "B2GP-PLYP-D3(BJ)": 0.8, "CCSD(T)": 0.83}, "agreement": "They agree on its sign, and span 0.13 eV (16% of ωB97M-V's).", "of_which_eV": {"spin–orbit": -0.01}}, "adiabatic_electron_affinity": {"eV": {"ωB97M-V": 1.55, "PBE0-D3(BJ)": 1.47, "r²SCAN-D4": 1.38, "B2GP-PLYP-D3(BJ)": 1.5, "CCSD(T)": 1.59}, "agreement": "They agree on its sign, and span 0.21 eV (14% of ωB97M-V's).", "of_which_eV": {"zero-point": 0.04, "spin–orbit": -0.02}}, "anion's_vertical_detachment_energy": {"eV": {"ωB97M-V": 2.07, "PBE0-D3(BJ)": 2.01, "r²SCAN-D4": 1.79, "B2GP-PLYP-D3(BJ)": 2.08, "CCSD(T)": 2.12}, "agreement": "They agree on its sign, and span 0.33 eV (16% of ωB97M-V's).", "of_which_eV": {"spin–orbit": -0.07}}, "the_ion's_relaxation_from_the_neutral's_structure_in_ωB97M-V_eV": -0.7, "the_extra_electron's_orbital_in_the_relaxed_anion_in_ωB97M-V": {"percent_on": {"W 5d": 80, "F 2p": 14}, "rms_radius_Å": 1.3, "note": "One of the two states is a broken-symmetry singlet, which can make this orbital too local.", "without_that_electron_it_is_a": "singlet"}}, "breaking": {"a_threshold_is": "The least energy that an electron has to bring, for two parts at rest in their lowest forms. An ion can appear later than that, since no barrier or rate of breaking is calculated, and attachment happens only at the molecule's resonances, which aren't calculated either. A negative threshold means that the step gives out energy. To break a bond into neutrals or an ion pair, an electron usually has to excite the molecule first, which can take several eV more than the energy given. Only the breaks that are listed were calculated, and another, such as one within a ligand or the loss of H2 or HX, may need less.", "breaks": [{"parts": [{"species": "WF2(OH)", "name": "difluoro(hydroxo)tungsten", "spins": {"WF2(OH)": "quartet", "WF2(OH)⁺": "singlet", "WF2(OH)⁻": "triplet"}, "in_ωB97M-V_eV": {"adiabatic ionisation energy": 7.57, "adiabatic electron affinity": 1.09}}, {"species": "F", "name": "fluorine atom", "spins": {"F": "doublet", "F⁺": "triplet", "F⁻": "singlet"}, "in_ωB97M-V_eV": {"adiabatic ionisation energy": 17.43, "adiabatic electron affinity": 3.34}}], "thresholds": [{"bond dissociation energy at 0 K": "WF3(OH) → WF2(OH) + F", "eV": {"ωB97M-V": 5.57, "PBE0-D3(BJ)": 5.27, "r²SCAN-D4": 5.61, "B2GP-PLYP-D3(BJ)": 5.55, "CCSD(T)": 5.52}, "agreement": "They agree on its sign, and span 0.34 eV (6% of ωB97M-V's).", "of_which_eV": {"zero-point": -0.07, "spin–orbit": 0.1}}, {"dissociative ionisation": "e⁻ + WF3(OH) → WF2(OH)⁺ + F + 2 e⁻", "eV": {"ωB97M-V": 13.14, "PBE0-D3(BJ)": 13.01, "r²SCAN-D4": 13.15, "B2GP-PLYP-D3(BJ)": 13.17, "CCSD(T)": 13.22}, "agreement": "They agree on its sign, and span 0.21 eV (2% of ωB97M-V's).", "of_which_eV": {"zero-point": -0.07, "spin–orbit": -0.13}, "dissociation_energy_of_WF3(OH)⁺_into_these_in_ωB97M-V_eV": 4.78}, {"dissociative ionisation": "e⁻ + WF3(OH) → WF2(OH) + F⁺ + 2 e⁻", "eV": {"ωB97M-V": 23.0, "PBE0-D3(BJ)": 22.7, "r²SCAN-D4": 23.13, "B2GP-PLYP-D3(BJ)": 22.92, "CCSD(T)": 22.84}, "agreement": "They agree on its sign, and span 0.43 eV (2% of ωB97M-V's).", "of_which_eV": {"zero-point": -0.07, "spin–orbit": 0.11}, "dissociation_energy_of_WF3(OH)⁺_into_these_in_ωB97M-V_eV": 14.64}, {"dissociative attachment": "e⁻ + WF3(OH) → WF2(OH)⁻ + F", "eV": {"ωB97M-V": 4.48, "PBE0-D3(BJ)": 4.32, "r²SCAN-D4": 4.62, "B2GP-PLYP-D3(BJ)": 4.45, "CCSD(T)": 4.33}, "agreement": "They agree on its sign, and span 0.30 eV (7% of ωB97M-V's).", "of_which_eV": {"zero-point": -0.1, "spin–orbit": 0.11}, "dissociation_energy_of_WF3(OH)⁻_into_these_in_ωB97M-V_eV": 6.03}, {"dissociative attachment": "e⁻ + WF3(OH) → WF2(OH) + F⁻", "eV": {"ωB97M-V": 2.24, "PBE0-D3(BJ)": 2.05, "r²SCAN-D4": 2.32, "B2GP-PLYP-D3(BJ)": 2.2, "CCSD(T)": 2.17}, "agreement": "They agree on its sign, and span 0.27 eV (12% of ωB97M-V's).", "of_which_eV": {"zero-point": -0.07, "spin–orbit": 0.11}, "dissociation_energy_of_WF3(OH)⁻_into_these_in_ωB97M-V_eV": 3.78}, {"ion pair": "e⁻ + WF3(OH) → WF2(OH)⁺ + F⁻ + e⁻", "eV": {"ωB97M-V": 9.81, "PBE0-D3(BJ)": 9.79, "r²SCAN-D4": 9.86, "B2GP-PLYP-D3(BJ)": 9.82, "CCSD(T)": 9.88}, "agreement": "They agree on its sign, and span 0.09 eV (1% of ωB97M-V's).", "of_which_eV": {"zero-point": -0.07, "spin–orbit": -0.13}}]}, {"parts": [{"species": "WF3", "name": "tungsten trifluoride", "spins": {"WF3": "quartet", "WF3⁺": "singlet", "WF3⁻": "triplet"}, "in_ωB97M-V_eV": {"adiabatic ionisation energy": 8.37, "adiabatic electron affinity": 1.26}}, {"species": "OH", "name": "hydroxyl radical", "spins": {"OH": "doublet", "OH⁺": "triplet", "OH⁻": "singlet"}, "in_ωB97M-V_eV": {"adiabatic ionisation energy": 12.98, "adiabatic electron affinity": 1.7}}], "thresholds": [{"bond dissociation energy at 0 K": "WF3(OH) → WF3 + OH", "eV": {"ωB97M-V": 4.63, "PBE0-D3(BJ)": 4.36, "r²SCAN-D4": 4.6, "B2GP-PLYP-D3(BJ)": 4.65, "CCSD(T)": 4.6}, "agreement": "They agree on its sign, and span 0.29 eV (6% of ωB97M-V's).", "of_which_eV": {"zero-point": -0.15, "spin–orbit": 0.11}}, {"dissociative ionisation": "e⁻ + WF3(OH) → WF3⁺ + OH + 2 e⁻", "eV": {"ωB97M-V": 13.0, "PBE0-D3(BJ)": 12.88, "r²SCAN-D4": 12.88, "B2GP-PLYP-D3(BJ)": 13.08, "CCSD(T)": 13.11}, "agreement": "They agree on its sign, and span 0.23 eV (2% of ωB97M-V's).", "of_which_eV": {"zero-point": -0.14, "spin–orbit": -0.19}, "dissociation_energy_of_WF3(OH)⁺_into_these_in_ωB97M-V_eV": 4.64}, {"dissociative ionisation": "e⁻ + WF3(OH) → WF3 + OH⁺ + 2 e⁻", "eV": {"ωB97M-V": 17.6, "PBE0-D3(BJ)": 17.32, "r²SCAN-D4": 17.6, "B2GP-PLYP-D3(BJ)": 17.58, "CCSD(T)": 17.52}, "agreement": "They agree on its sign, and span 0.28 eV (2% of ωB97M-V's).", "of_which_eV": {"zero-point": -0.19, "spin–orbit": 0.11}, "dissociation_energy_of_WF3(OH)⁺_into_these_in_ωB97M-V_eV": 9.24}, {"dissociative attachment": "e⁻ + WF3(OH) → WF3⁻ + OH", "eV": {"ωB97M-V": 3.37, "PBE0-D3(BJ)": 3.27, "r²SCAN-D4": 3.49, "B2GP-PLYP-D3(BJ)": 3.4, "CCSD(T)": 3.29}, "agreement": "They agree on its sign, and span 0.22 eV (7% of ωB97M-V's).", "of_which_eV": {"zero-point": -0.17, "spin–orbit": 0.11}, "dissociation_energy_of_WF3(OH)⁻_into_these_in_ωB97M-V_eV": 4.92}, {"dissociative attachment": "e⁻ + WF3(OH) → WF3 + OH⁻", "eV": {"ωB97M-V": 2.92, "PBE0-D3(BJ)": 2.79, "r²SCAN-D4": 2.99, "B2GP-PLYP-D3(BJ)": 2.92, "CCSD(T)": 2.82}, "agreement": "They agree on its sign, and span 0.20 eV (7% of ωB97M-V's).", "of_which_eV": {"zero-point": -0.15, "spin–orbit": 0.11}, "dissociation_energy_of_WF3(OH)⁻_into_these_in_ωB97M-V_eV": 4.47}, {"ion pair": "e⁻ + WF3(OH) → WF3⁺ + OH⁻ + e⁻", "eV": {"ωB97M-V": 11.3, "PBE0-D3(BJ)": 11.31, "r²SCAN-D4": 11.27, "B2GP-PLYP-D3(BJ)": 11.35, "CCSD(T)": 11.33}, "agreement": "They agree on its sign, and span 0.08 eV (1% of ωB97M-V's).", "of_which_eV": {"zero-point": -0.14, "spin–orbit": -0.19}}]}], "notes": ["In ωB97M-V the lowest dissociative ionisation here is e⁻ + WF3(OH) → WF3⁺ + OH + 2 e⁻, at 13.00 eV. It's the lowest in the other methods too.", "In ωB97M-V the lowest dissociative attachment here is e⁻ + WF3(OH) → WF2(OH) + F⁻, at 2.24 eV. It's the lowest in the other methods too."]}, "structures": [{"species": "WF3(OH)", "spin": "singlet", "spins_relaxed": ["singlet", "triplet"], "electronic_energies_of_other_low_spins_over_this_one_eV": {"triplet": {"ωB97M-V": 0.52, "PBE0-D3(BJ)": 0.36, "r²SCAN-D4": 0.44, "B2GP-PLYP-D3(BJ)": 0.53}}, "starts_relaxed": {"by the learned potential": 50, "by DFT": 12}, "in_ωB97X-D3(BJ)": {"parts": [{"part": "W", "count": 1, "Hirshfeld_charge_e": 0.64}, {"part": "F", "count": 3, "distances_Å": {"W–F": 1.841}, "Hirshfeld_charge_e": -0.19}, {"part": "OH", "count": 1, "distances_Å": {"W–O": 1.823}, "Hirshfeld_charge_e": -0.05}], "angles_degrees": {"F–W–F": [89, 160], "F–W–O": [94, 159]}, "zero_point_energy_eV": 0.541, "harmonic_wavenumbers_cm⁻¹": "108 166 182 218 298 339 541 676 702 723 813 3963", "atoms_Å": "W 0.000 0.000 0.000; F -1.118 -1.430 -0.312; F -0.903 0.956 -1.294; F 0.637 1.583 0.694; O 1.306 -1.015 0.767; H 2.143 -1.477 0.730"}}, {"species": "WF3(OH)⁺", "spin": "doublet", "⟨S²⟩_in_ωB97M-V": 0.75, "starts_relaxed": {"by the learned potential": 24, "by DFT": 9}, "in_ωB97X-D3(BJ)": {"parts": [{"part": "W", "count": 1, "Hirshfeld_charge_e": 1.19, "Hirshfeld_spin": 0.81}, {"part": "F", "count": 3, "distances_Å": {"W–F": 1.801}, "Hirshfeld_charge_e": -0.09, "Hirshfeld_spin": 0.04}, {"part": "OH", "count": 1, "distances_Å": {"W–O": 1.79}, "Hirshfeld_charge_e": 0.09, "Hirshfeld_spin": 0.05}], "angles_degrees": {"F–W–F": [99, 129], "F–W–O": [101, 132]}, "zero_point_energy_eV": 0.56, "harmonic_wavenumbers_cm⁻¹": "162 174 188 201 256 451 590 764 786 799 886 3772", "atoms_Å": "W 0.000 0.000 0.000; F -1.336 -1.207 0.018; F -0.320 0.732 -1.617; F 0.185 1.517 0.952; O 1.366 -0.977 0.620; H 2.220 -1.388 0.414"}}, {"species": "WF3(OH)⁻", "spin": "doublet", "⟨S²⟩_in_ωB97M-V": 0.75, "spins_relaxed": ["doublet", "quartet"], "electronic_energies_of_other_low_spins_over_this_one_eV": {"quartet": {"ωB97M-V": 0.29, "PBE0-D3(BJ)": 0.1, "r²SCAN-D4": 0.2, "B2GP-PLYP-D3(BJ)": 0.28}}, "starts_relaxed": {"by the learned potential": 48, "by DFT": 16}, "in_ωB97X-D3(BJ)": {"parts": [{"part": "W", "count": 1, "Hirshfeld_charge_e": 0.17, "Hirshfeld_spin": 0.86}, {"part": "F", "count": 1, "distances_Å": {"W–F": 1.935}, "Hirshfeld_charge_e": -0.32, "Hirshfeld_spin": 0.07}, {"part": "F", "count": 1, "distances_Å": {"W–F": 1.886}, "Hirshfeld_charge_e": -0.27, "Hirshfeld_spin": 0.0}, {"part": "F", "count": 1, "distances_Å": {"W–F": 1.964}, "Hirshfeld_charge_e": -0.35, "Hirshfeld_spin": 0.07}, {"part": "OH", "count": 1, "distances_Å": {"W–O": 1.906}, "Hirshfeld_charge_e": -0.22, "Hirshfeld_spin": -0.01}], "angles_degrees": {"F–W–F": [90, 92, 179], "F–W–O": [86, 93, 176]}, "zero_point_energy_eV": 0.503, "harmonic_wavenumbers_cm⁻¹": "110 132 179 184 195 395 526 559 611 621 681 3923", "atoms_Å": "W 0.000 0.000 0.000; F -1.023 -1.579 -0.450; F -1.078 1.088 -1.101; F 1.068 1.575 0.484; O 1.166 -0.980 1.147; H 1.852 -0.458 1.568"}}], "notes_on_the_results": {"doubts": ["The doublet of WF2(OH) lies too close to its quartet to be sure of its spin.", "The methods disagree on the spin of WF2(OH)⁺: the triplet is lower in PBE0-D3(BJ), by up to 0.03 eV. The relaxed WF2(OH)⁺ is taken as the singlet in every method.", "In ωB97M-V, WF2(OH)⁺ is a mixture of spins (⟨S²⟩ is 0.37, against 0.00 for a pure singlet), and no energy is corrected for that.", "The doublet of WF3 lies too close to its quartet to be sure of its spin.", "The methods disagree on the spin of WF3⁺: the triplet is lower in PBE0-D3(BJ) and B2GP-PLYP-D3(BJ), by up to 0.09 eV. The relaxed WF3⁺ is taken as the singlet in every method.", "In ωB97M-V, WF3⁺ is a mixture of spins (⟨S²⟩ is 0.47, against 0.00 for a pure singlet), and no energy is corrected for that.", "In ωB97M-V, WF3(OH) at the anion's structure is a mixture of spins (⟨S²⟩ is 0.32, against 0.00 for a pure singlet), and no energy is corrected for that."]}, "run_times": ["search over shapes, conformers and spins, with the learned potential OrbMol-v2, 2 runs (5 to 6 atoms): 19 to 43 s each on 4 vCPUs (AMD EPYC).", "ωB97X-D3(BJ) relaxations of a neutral species, with its vibrations, and its single points in four functionals and with spin–orbit coupling, and its ions at that structure, its Hartree–Fock orbitals and its dipole in small fields, in PySCF, 5 runs (1 to 6 atoms): 14 to 1,195 s each on 4 vCPUs (AMD EPYC, Intel Xeon).", "CCSD(T) in a quadruple-zeta basis, in PySCF, 18 runs (4 to 6 atoms): 220 to 2,707 s each on 16 vCPUs (AMD EPYC, Intel Xeon).", "search over the ions' shapes, conformers and spins, with the learned potential OrbMol-v2, 3 runs (4 to 6 atoms): 17 to 49 s each on 4 vCPUs (AMD EPYC).", "ωB97X-D3(BJ) relaxations of a cation, with its vibrations, and its single points in four functionals and with spin–orbit coupling, in PySCF, 5 runs (1 to 6 atoms): 10 to 1,022 s each on 4 vCPUs (AMD EPYC).", "ωB97X-D3(BJ) relaxations of an anion, with its vibrations, and its single points in four functionals and with spin–orbit coupling, in PySCF, 5 runs (1 to 6 atoms): 13 to 2,097 s each on 4 vCPUs (AMD EPYC).", "CCSD(T) in a quadruple-zeta basis, in PySCF, 6 runs (1 to 2 atoms): 7 to 8 s each on 4 vCPUs (AMD EPYC).", "a repeat of two charges' ωB97M-V single points, for the orbital between them, in PySCF (6 atoms): 67 s on 4 vCPUs (AMD EPYC)."]}